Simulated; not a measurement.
{"formula": "Nb6RhC4", "space_group": "Cmcm", "property": "optical response and colour of a metal", "method": {"name": "r²SCAN", "program": "dft", "known_error": "In our tests on 21 metals, its reflectance near 633 nm missed the measured one by 4 percentage points in the median, but by 19 to 28 in copper, TiN and AuAl₂, and in an earlier test by 38 in VN."}, "notes": ["The spectrum is that of independent particles, without local fields or spin–orbit coupling. The free electrons' damping isn't calculated, but taken as 0.1 eV. The transitions between bands are smeared by 0.1 eV, and their lifetimes, which would smooth peaks and dips, are left out.", "A reflectance is a flat surface's at normal incidence, and the colour is that of its mirror reflection in daylight. They and ε are means over polarisations. The film is free-standing and has that mean ε, and the sunlight is AM1.5G. The sphere is far smaller than the wavelength, and a value for a range is a mean over photon energy.", "The lowest plasmon is taken as the first energy at which ε₁ rises through zero with an ε₂ under 2, or under 5 if that zero is sharp. The strongest peak of energy loss can lie far higher. Over 8 eV ε₁ often grazes zero, so the plasmon can be many eV wide, and another zero could have counted. Its energy hasn't been tested against measurement."], "structure": {"cell": {"a": 3.182, "b": 10.759, "c": 16.711}, "sites": [["Nb", "4a", 0, 0, 0], ["Nb", "4c", 0, 0.1451, 0.25], ["Nb", "8f", 0, 0.2794, 0.5779], ["Nb", "8f", 0, 0.4601, 0.1499], ["Rh", "4c", 0, 0.8328, 0.25], ["C", "8f", 0, 0.0908, 0.123], ["C", "8f", 0, 0.3619, 0.0399]], "relaxed_in": "r²SCAN", "starting_structure": "a calculated one from the Alexandria database"}, "values": {"unscreened_plasma_energy_of_free_electrons_eV": 3.14, "least_unscreened_plasma_energy_over_polarisations_eV": 2.11, "polarisation_of_plasmon_and_onset": "along a", "lowest_plasmon_eV": 22.21, "interband_onset_eV": null, "reflectance_percent": {"450 nm": 47, "550 nm": 53, "633 nm": 56, "650 nm": 57}, "permittivity_at_633_nm": {"ε1": -1.4, "ε2": 22}, "interband_ε2": {"0.5 eV": 99, "0.75 eV": 65, "1 eV": 45, "1.25 eV": 35, "1.5 eV": 29, "2 eV": 22, "3 eV": 15, "5 eV": 12}, "plasmonic_quality_−ε1/ε2_at_633_nm": 0.06, "colour_CIELAB": {"L*": 78, "a*": 0, "b*": 6, "C*": 6}, "sunlight_absorbed_by_an_opaque_piece_percent": 40, "daylight_through_a_10_nm_film_percent": 22, "width_of_hyperbolic_range_eV": 0.0, "absorption_of_a_small_sphere_in_water_um2_per_um3": {"400 to 700 nm": 14, "700 to 1350 nm": 4.5}, "mean_interband_ε2_from_800_to_2500_nm": 50}, "ground_state": {"method": "r²SCAN", "program": "dft", "energy_above_hull_meV_per_atom": 31, "magnetic_order": "none"}, "notes_on_the_results": {"notes": ["The free electrons' plasma energy is 3.14 eV (4.3 along a, 2.5 along b and 2.1 along c). The plasmon is given for light polarised along a, where the crystal conducts best. That polarisation's ε₁ first rises through zero at 2.00 eV, but with an ε₂ of 18 that is too damped to count as a plasmon. The lowest zero that is sharp, or has little loss, is the plasmon at 22.21 eV.", "For light polarised along a, the ε₂ of the transitions between bands is already over 1 at 0.3 eV, the lowest energy that is looked at, so no onset is given. A clear window, in which it stays under 1 just above the plasmon, is looked for only where the plasmon lies under 5 eV.", "At 633 nm, by axis, ε is −0.54 + 18i along a, 1.3 + 22i along b and −4.8 + 28i along c. Depending on the polarisation, it reflects 52% along a, 54% along b and 62% along c, a contrast of 10 points.", "The absorption of a small sphere of it in water has no strong, clear peak between 0.5 and 5 eV, but rises to 42 μm² per μm³ by 5 eV. The sphere's plasmon needs ε₁ near −3.5 and a small ε₂.", "From 0.3 eV, the lowest energy that is looked at, to 2.62 eV, ε₁ is negative for one polarisation and positive for another, and that is the widest of several such stretches. But to count as hyperbolic it has to be larger in size than ε₂ in both, and no such range is 0.05 eV wide. Within that stretch it comes nearest at 2.17 eV, where ε is 1.2 + 19i along a, 3.3 + 20i along b and −3.5 + 20i along c."]}, "run_times": {"this_property": ["r²SCAN single point with independent-particle optics (22 atoms, 216 k-points, 108-point k-mesh for the optics, 274 bands, k·p interpolation between the k-points): 1.7 min on 16 vCPUs (Intel Xeon)."]}}